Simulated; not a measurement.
{"formula": "CoF2", "space_group": "Fm-3m", "property": "magnetic ground state among collinear orders", "method": {"name": "r²SCAN+U (U = 2.3 eV on Co)", "program": "dft", "known_error": "On oxides and halides with a U in our tests, it told rightly whether a magnet has a net moment or is an antiferromagnet in 158 of 184, missed measured ordered moments by 0.3 μB on average, and gave an order to 10 of 11 that really have none. Its competing phases and elements may have used one too. Put on one zero, their energies agreed within 0.13 meV per atom in nine of ten, but about one magnetic run in fifty ended in another state."}, "notes": ["The moments are spins alone, and a site's is that within a sphere whose radius is about 0.4 of its atom's shortest bond.", "In our tests on five chlorides and bromides, the gap in r²SCAN with a U was up to 1.5 eV too narrow. We have tested no fluoride, whose gap may be several eV too narrow."], "caution": "Some of these results are doubtful; see the notes after them.", "structure": {"cell": {"a": 4.982}, "sites": [["Co", "4a", 0, 0, 0], ["F", "8c", 0.25, 0.25, 0.25]], "relaxed_in": "r²SCAN+U (U = 2.3 eV on Co)", "starting_structure": "a calculated one from the Materials Cloud three-dimensional crystals database, as copied in the data set Massive Atomic Diversity"}, "values": {"magnetic_order": "antiferromagnetic", "kind_of_order_is_decided_in_this_method": true, "net_moment_μB_per_formula_unit": 0.0, "site_moments_μB": {"Co": [2.71, -2.71]}, "list_of_orders": [{"order": "the ground state's order (spins opposed in 2/3 of the Co–Co pairs at 3.52 Å and 1/3 at 4.98 Å)", "energy_meV_per_magnetic_atom": -10.3}, {"order": "spins opposed in 2/3 of the Co–Co pairs at 3.52 Å and none at 4.98 Å", "energy_meV_per_magnetic_atom": -9.8}, {"order": "spins opposed in half of the Co–Co pairs at 3.52 Å and all at 4.98 Å", "energy_meV_per_magnetic_atom": -8.6}, {"order": "spins opposed in 1/3 of the Co–Co pairs at 3.52 Å and 1/3 at 4.98 Å", "energy_meV_per_magnetic_atom": -5.3}, {"order": "parallel spins", "energy_meV_per_magnetic_atom": 0}]}, "ground_state": {"method": "r²SCAN+U", "program": "dft", "energy_above_hull_meV_per_atom": 36}, "notes_on_the_results": {"notes": ["By their coarse meshes of k-points, the list's energies can be several meV off.", "The crystal lies 36 meV per atom above another structure of this formula, a measured one (COD 2103614) in space group P4_2/mnm.", "Spins are opposed in 2/3 of the Co–Co pairs at 3.52 Å and in 1/3 at 4.98 Å.", "This is the lowest state found from six collinear starts. The list's distances and energies, per Co, are from rougher runs with fewer k-points, on the structure relaxed from parallel spins. With the full k-points, and relaxed only where that promised a gain, this state lies 10.2 meV per Co below parallel spins. Relaxing this order promised next to no gain, so its structure is the one to which the parallel start relaxed. The list leaves out the state without moments, which lies at +4478.", "The electrons with a U may settle in several states, and this is the lowest that a search found in this cell."]}}